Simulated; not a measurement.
{"formula": "Ba3GeS5", "space_group": "Pnma", "property": "the gap and the moments in HISS, a hybrid with two range separations", "method": {"name": "a middle-range hybrid, starting from the crystal as relaxed in r²SCAN+rVV10", "program": "dft", "run_in": "HISS", "in_general": "HISS has exact exchange only at middle range (Lucero et al., 2012). Spin–orbit coupling and zero-point motion are left out. Allowing for those, in our tests it usually beat HSE06 in main-group semiconductors above 1.5 eV (tetrahedral ones mostly within 0.3), copper and silver halides, and wide-gap ionic crystals, though there it stays too narrow. Narrower gaps were too wide, and transition-metal oxides' by up to 3 eV. The DFT code gives the levels and the moments, and our own scripts find the band edges among them.", "caveats": ["The authors of HISS fitted its three parameters partly to the band gaps of a small set of solids, and this crystal may have been among them."]}, "notes": ["The DFT code calculated the crystal as relaxed in r²SCAN+rVV10, with no atom moved, in HISS, which has exact exchange only at middle range, on PBE: at most 36%, where two electrons are 0.8 Å apart, and none where they meet or are far apart."], "structure": {"cell": {"a": 12.001, "b": 9.564, "c": 8.599}, "sites": [["Ba", "4c", 0.0203, 0.25, 0.1128], ["Ba", "8d", 0.182, 0.0179, 0.5761], ["Ge", "4c", 0.4008, 0.25, 0.8054], ["S", "4c", 0.2188, 0.25, 0.8493], ["S", "4c", 0.2657, 0.25, 0.3182], ["S", "4c", 0.4988, 0.25, 0.0201], ["S", "8d", 0.0557, 0.5593, 0.1801]], "relaxed_in": "r²SCAN+rVV10", "starting_structure": "a measured one from the Crystallography Open Database"}, "values": {"band_gap_by_HISS_in_eV": 3.62, "excess_of_the_least_direct_gap_over_the_band_gap_by_HISS_in_eV": 0.1}, "notes_on_the_results": {"notes": ["Band gap (HISS): 3.62 eV, indirect, from Γ to a point near k = (0, 0, 0.42). The least direct gap is 3.72 eV, at a point near k = (0, 0, 0.32). r²SCAN+rVV10's own gap is 2.51 eV, and its least direct gap is 2.60 eV. Here k is in the reciprocal axes of the conventional cell."]}, "run_times": {"this_calculation": ["HISS single point with band energies (36 atoms, 8 k-points, bands at 6 k-points): 6.2 min on 32 vCPUs (Intel Xeon)."]}}